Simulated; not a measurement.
{"material": "amorphous Ti₈₈Pb₁₂ oxide", "nominal_atomic_percent": {"O": 65.28, "Pb": 4.17, "Ti": 30.56}, "how_its_cells_were_made": "The learned potential PET-MAD-S 1.6 cooled 6 melts of about 99 atoms (starting temperature 2900 to 3300 K) at 64 to 73 K/ps, with its pressure corrected to DFT's, to 45% of their starting temperature, and then to 300 K in a few ps. VASP, in r²SCAN+rVV10 without spin, then relaxed each glass's atoms and volume at 0 K. Springs kept the hot anions from pairing. So fast a quench leaves more disorder than a real glass has, and the composition may really crystallise or unmix.", "cell": "Number 1 of 5. One cell's values scatter about the glass's.", "atoms_in_the_cell": {"O": 66, "Pb": 4, "Ti": 31}, "structure": {"method": "A learned potential's quench, last relaxed in r²SCAN+rVV10 by our DFT code.", "cubic_cell_side_angstrom": 10.741, "positions_angstrom": {"O": [[5.87, 6.23, 3.22], [6.02, 9.82, 5.99], [7.73, 7.66, 5.58], [7.02, 1.52, 5.02], [4.5, 3.75, 3.38], [3.08, 0.81, 8.86], [1.64, 7.06, 7.97], [6.98, 6.12, 10.24], [1.82, 10.63, 1.71], [5.58, 7.93, 1.12], [9.34, 4.59, 1.48], [0.66, 5.13, 3.29], [5.83, 1.84, 10.01], [1.77, 4.04, 8.47], [8.07, 4.79, 6.74], [9.81, 7.48, 9.81], [2.91, 10.07, 3.72], [4.48, 3.27, 7.51], [4.92, 8.17, 4.57], [7.86, 3.5, 10.64], [0.55, 1.72, 3.28], [1.92, 8.59, 0.3], [5.44, 0.71, 7.9], [4.55, 1.17, 4.22], [10.6, 7.31, 1.81], [5.28, 1.8, 1.86], [0.29, 1.68, 7.09], [5.51, 6.04, 6.18], [2.61, 9.25, 8.85], [7.71, 10.42, 8.24], [5.26, 9.94, 2.85], [6.91, 7.76, 8.11], [8.19, 6.69, 1.78], [2.87, 2.14, 1.94], [9.59, 1.97, 9.47], [3.23, 5.65, 4.61], [1.45, 6.08, 10.19], [6.36, 3.83, 4.89], [10.01, 9.6, 1.03], [3.0, 4.97, 1.47], [3.73, 3.37, 10.31], [2.25, 7.55, 2.83], [4.25, 6.86, 9.7], [9.0, 0.11, 3.56], [10.68, 5.42, 6.67], [3.97, 10.63, 0.52], [5.3, 9.43, 9.43], [8.72, 5.09, 4.3], [9.53, 7.4, 7.45], [8.16, 2.02, 7.13], [9.92, 10.15, 8.96], [0.17, 9.29, 3.71], [9.5, 2.7, 4.8], [9.83, 1.77, 1.27], [7.7, 8.73, 3.19], [9.86, 7.25, 4.43], [7.73, 8.76, 10.34], [3.33, 10.35, 6.2], [4.33, 8.21, 7.23], [0.86, 0.75, 10.5], [8.83, 10.16, 6.0], [7.73, 0.59, 0.22], [7.55, 2.42, 2.62], [9.98, 4.78, 9.38], [0.91, 3.33, 0.42], [5.91, 4.15, 1.2]], "Pb": [[1.35, 3.62, 6.31], [2.52, 7.64, 5.89], [1.14, 0.24, 4.98], [6.18, 4.85, 8.1]], "Ti": [[9.79, 3.55, 10.62], [6.9, 2.17, 0.83], [4.51, 10.05, 4.69], [8.04, 3.29, 5.64], [6.46, 0.08, 9.52], [2.38, 10.37, 10.39], [4.33, 2.18, 8.84], [1.1, 1.69, 1.54], [2.09, 4.34, 10.14], [9.71, 5.84, 2.95], [3.75, 0.37, 2.26], [8.62, 8.58, 8.63], [5.84, 2.35, 3.72], [5.98, 8.17, 2.9], [9.03, 6.27, 5.82], [2.54, 7.48, 9.62], [2.3, 5.77, 3.0], [9.01, 9.06, 4.39], [0.03, 6.2, 8.38], [5.88, 7.7, 10.13], [7.26, 0.35, 6.41], [7.44, 5.13, 0.91], [9.64, 1.08, 7.9], [4.05, 10.04, 7.84], [9.75, 0.31, 10.66], [6.02, 7.82, 6.42], [5.13, 5.26, 4.48], [1.04, 8.77, 2.17], [9.17, 7.93, 0.71], [9.31, 1.75, 3.2], [4.17, 3.53, 1.51]]}}, "density": {"method": "The volume that VASP's r²SCAN+rVV10 gave after the learned potential's quench.", "known_error": "It was 4% from the measured density (root mean square) in 45 oxide glasses and dense films.", "g_per_cm3": 4.51}, "thermal_conductivity": {"method": "Calculated by the harmonic theory of Allen and Feldman, in r²SCAN+rVV10 without spin, by our plane-wave PAW DFT code. That relaxed the cell's atoms again at its volume, to 0.003 eV/Å, and found its force constants by perturbation theory, at 500 eV and Γ. They were interpolated to 4×4×4 wavevectors, with the long-ranged forces of the Born charges. A mode's diffusivity sums its couplings to the others by the heat flux, and we gave that sum's delta function a Gaussian's standard deviation of 1.2 meV, which is four spacings of the lower half of the modes. The modes have Bose–Einstein statistics, and the structure is frozen at every temperature. Anharmonicity, the long free paths of sound waves, any electrons' heat and a film's interfaces are left out.", "known_error": "It usually reads low, and it failed its check on films. For about 55 bulk oxide glasses at room temperature, it gave a median 0.8 of the measured value, and 0.65 to 1.1 for eight in ten. About a quarter of those were measured as diffusivities, which we multiplied by our own heat capacities. For 19 oxide and nitride films the median was 0.8 too, but that range was 0.5 to 1.6, and it predicted the changes between one laboratory's films no better than assuming none. In–Zn and In–Ga–Zn oxides read 0.45 to 0.75, and no oxide of Hf or Zr could be checked. Other temperatures are nearly unchecked, and the cold values can be much lower still, as Si₃N₄'s was at 100 K.", "cautions": ["Some of these results are doubtful; see the notes after them."], "at_300_k_w_per_m_k": 1.04, "along_x_y_and_z_at_300_k_w_per_m_k": [0.997, 1.11, 1.0], "by_temperature_w_per_m_k": {"100 K": 0.456, "150 K": 0.675, "200 K": 0.837, "250 K": 0.953, "300 K": 1.04, "400 K": 1.14, "500 K": 1.2, "600 K": 1.24}, "notes_on_the_results": {"cautions": ["In this cell, some interpolated modes away from Γ are imaginary, and are left out."]}}, "dielectric_response": {"method": "Perturbation theory in r²SCAN+rVV10 by our DFT code, on a shifted 2×2×2 mesh, with the ions' part from the harmonic modes at Γ. One soft mode can dominate that part in a cell.", "known_error": "These weren't themselves checked against measurements. In 356 oxide cells both constants were a median 2% above those of a method in VASP, whose static constant erred by about 25% against measured oxides. That one was 1.6 to 1.8 times too high for five of nine films with much La or Zr, and only 0.4 to 0.6 of the four highest measured constants, those of Nb₂O₅, SrTa₂O₆, LaLuO₃ and a bismuth borate.", "electronic_dielectric_constant": 5.4, "static_dielectric_constant": 27.7, "mean_born_charges_e": {"O": -2.64, "Pb": 3.31, "Ti": 5.18}}, "notes_on_the_results": {"remarks": ["One melt gave no relaxation. The relaxation stalled."]}, "run_times": ["r²SCAN+rVV10 relaxation, perturbation theory with a field and Allen–Feldman sums in our DFT code (101 atoms): 585 s on 16 vCPUs (AMD EPYC)."]}